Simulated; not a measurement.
{"what": "The least recoil energy that knocks Zn off a surface, as in sputtering and in the ion step of plasma atomic layer etching", "surface": "bare amorphous InGaZnO₄, then modified (O replaced by 2 F: 9 in the cell, or 7.7 per nm²)", "kick": "It's given to the Zn atom, along the outward normal.", "series": "Other records change the material, its ending, the modifier, its coverage, the kicked atoms or the angle.", "method": "Born–Oppenheimer molecular dynamics in plane-wave PAW DFT, with r²SCAN in VASP, a cutoff of 400 eV and no dipole correction. It has Γ alone, Gaussian smearing of 0.08 eV, whose free energy it follows, and the PAW files F, Ga_d, H, In_d, O and Zn.", "search": "The kicked atoms are given one common velocity, and the rest start still, at 0 K. Velocity Verlet moves them on VASP's forces, with no thermostat and a time step that keeps each move under about 0.1 Å. As bonds stretch, the electrons are solved again from spin-polarised starts, and a lower state is taken. A trial near the threshold then goes back to about where that state became the lower. The energy that it still gains is added to the outward motion of the kicked atoms and their ligands. A trial ends once the leading atom has turned back, or has come clear, with whatever it carries, by 2.5 Å more than the covalent radii's sum and at least 4 Å, or by 0.8 Å less once it's over the whole slab and pulled by under 0.2 eV/Å. One that does neither in 1.6 ps or 700 steps, or that nears the slab's next image, counts as not leaving. One that is clear counts as leaving if it has energy to spare. That is its kinetic energy along the normal, less the binding that remains and the numerical drift of the total energy, of which a hot molecule, or one with atoms that weren't kicked, is charged only its rise's share. The binding comes from the slab and the fragment calculated apart, each neutral and as it stands. Kicks are tried until one that takes it off and one that doesn't lie within 6%. That assumes that a stronger kick never does less, which can fail where the atom runs into others or can take them with it. Where that seemed likely, a weaker kick was tried too.", "limits": "This is one site and one direction, and counts only the first flight. What leaves is taken to be neutral, and the electrons stay in their lowest state that was found. Their total spin is free to change, which a real flight may be too quick for, and would then cost more. There are no vibrations, which would spread the threshold, and no spin–orbit coupling, which would lower it for a heavy open-shell atom. It isn't the ion energy at which sputtering begins, since an ion passes on only part of its energy, and that has to be turned outwards.", "check_against_measurements": "Three thresholds in r²SCAN were checked against electron-beam damage. A threshold's largest part is the energy to free an atom, which was checked by 24 elements' cohesive energies, without zero-point or spin–orbit terms. In r²SCAN those are a mean of 0.36 eV (6%) off, and the differences between elements 0.51 eV (25%), of which 94% have the right sign. The three thresholds meet the marks that were set beforehand, and those differences miss theirs, of 20%. Neither check has a surface of this sort, so it's unchecked.", "slab": "Ga₁₂In₁₂Zn₁₂F₁₈H₆O₄₂, over 116 Å². The slab was cut from a glass that the learned potential PET-MAD-S 1.6 quenched from the melt, and that r²SCAN+rVV10 relaxed to zero stress. Its lower part is held, and carries three split water molecules. That potential placed the water, and annealed the slab, and r²SCAN+rVV10 then chose among several forms. Of the surface before its modification: This is one patch of 1.2 nm² of one glass, whose sites differ from each other and from other patches'. The modified layer is the lowest, in r²SCAN+rVV10 in our DFT code, of those that learned potentials proposed after 13,650 trial structures. A plasma leaves a layer that is less ordered, and often thicker. Its lattice is r²SCAN+rVV10's, from our DFT code. Its free atoms were relaxed in r²SCAN in VASP, to a largest force of 0.03 eV/Å.", "threshold_in_r²SCAN": {"eV": 9.06, "between_eV": [8.832, 9.194], "found": "where the spare energy vanishes, by interpolation", "the_Zn_leaves_just_above_it_as": "ZnF₂", "note": "After a kick of 8.832 eV, ZnF₂ comes clear, but too slowly along the normal to get away. It then still has 1.3 eV of sideways motion, and wasn't followed further, so it might bounce off, and a kick under this threshold remove it in the end."}, "the_kicked_atoms": {"about": "In r²SCAN, before the kick. Bonds are judged by distance, up to 1.25 times the covalent radii's sum, but none is counted between a compound's cations, and only one for an H on a non-metal. Bader's charges scatter by about 0.1 e between like atoms.", "kicked_mass_Da": 65.4, "depth_of_the_Zn_under_the_highest_atom_Å": 1.01, "bonds_to_the_rest_Å": {"Zn–O": [1.98], "Zn–F": [1.98, 2.01, 2.03, 2.16]}, "in_the_way": "Going straight, a kicked Zn would pass 1.79 Å from F 96. They're 2.01 Å apart at rest, and their covalent radii sum to 1.79. That atom is carried off too.", "Bader_charges_e": {"the_kicked_Zn": 1.49, "mean_of_the_atoms_that_hold_it": {"F": -0.74, "O": -1.25}}, "the_slab's_gap_on_these_k_points_eV": 2.06}, "frozen_removal_energy": {"about": "The energy to take the kicked atoms far away with every atom frozen, theirs and the slab's, as single points on the r²SCAN structure. The slab and the free atoms are each neutral, and each the lowest that a few starting spins led to. The other methods start from r²SCAN's electronic states, and only rVV10 has long-range dispersion. Nothing relaxes, so it's more than a desorption energy.", "eV": {"r²SCAN": 9.87, "r²SCAN+rVV10": 10.08, "PBEsol": 9.22, "RPBE": 7.67, "HSE06": 10.23}, "the_methods": "agree that it costs energy", "spread_eV": 2.56, "spread_%_of_r²SCAN's": 25.9, "moments_in_r²SCAN_μB": {"free Zn": 0, "the slab that is left": 1.99}}, "trials_in_r²SCAN": [{"kick_eV": 6.668, "outcome": "the Zn turned back", "after_fs": 296, "steps_calculated": 111, "highest_rise_Å": 2.94, "drift_of_the_total_energy_%_of_the_kick": 4.9}, {"kick_eV": 7.83, "outcome": "the Zn turned back", "after_fs": 282, "steps_calculated": 111, "highest_rise_Å": 3.39, "drift_of_the_total_energy_%_of_the_kick": 3.9}, {"kick_eV": 8.485, "outcome": "ZnF₂ comes clear, but would fall back", "after_fs": 342, "steps_calculated": 134, "highest_rise_Å": 4.07, "binding_that_remains_eV": 0.31, "spare_eV": -0.39, "drift_of_the_total_energy_%_of_the_kick": 5.0}, {"kick_eV": 8.832, "outcome": "ZnF₂ comes clear, but would fall back", "after_fs": 317, "steps_calculated": 128, "highest_rise_Å": 4.29, "binding_that_remains_eV": 0.08, "spare_eV": -0.11, "drift_of_the_total_energy_%_of_the_kick": 4.7}, {"kick_eV": 9.194, "outcome": "ZnF₂ leaves", "after_fs": 296, "steps_calculated": 123, "highest_rise_Å": 4.53, "drift_of_the_total_energy_%_of_the_kick": 4.0}, {"kick_eV": 11.39, "outcome": "ZnF₂ leaves", "after_fs": 254, "steps_calculated": 120, "highest_rise_Å": 5.07, "binding_that_remains_eV": 0.09, "spare_eV": 0.04, "drift_of_the_total_energy_%_of_the_kick": 3.9}, {"kick_eV": 12.68, "outcome": "ZnF₂ leaves", "after_fs": 174, "steps_calculated": 93, "highest_rise_Å": 4.37, "kinetic_energy_along_the_normal_eV": 1.63, "binding_that_remains_eV": 0.42, "spare_eV": 1.05, "drift_of_the_total_energy_%_of_the_kick": 2.5}, {"kick_eV": 13.38, "outcome": "ZnF₂ leaves", "after_fs": 156, "steps_calculated": 85, "highest_rise_Å": 4.41, "kinetic_energy_along_the_normal_eV": 2.14, "binding_that_remains_eV": 0.36, "spare_eV": 1.62, "drift_of_the_total_energy_%_of_the_kick": 2.1}, {"kick_eV": 14.12, "outcome": "ZnF leaves", "after_fs": 187, "steps_calculated": 103, "highest_rise_Å": 5.46, "kinetic_energy_along_the_normal_eV": 1.17, "binding_that_remains_eV": 0.41, "spare_eV": 0.81, "gained_by_changes_of_spin_state_eV": 0.03, "drift_of_the_total_energy_%_of_the_kick": -0.6}], "the_slowest_flight_that_left": {"about": "In r²SCAN, after the kick of 9.194 eV. The rise, the kinetic energy and the pull are along the normal, for the centre of mass of the kicked atoms with any ligands that hung on them, less any that have broken away. Their moment is that within the PAW spheres, which hold only part of it.", "columns": ["fs", "rise_Å", "kinetic_energy_eV", "the_cell's_potential_energy_eV", "pull_back_eV_per_Å", "moment_μB"], "rows": [[9.99, 0.51, 8.6, 0.61, 1.9, 0.0], [21.0, 1.05, 7.51, 1.48, 2.2, 0.0], [32.95, 1.59, 6.01, 2.58, 3.44, 0.0], [44.3, 2.03, 4.27, 3.81, 4.43, 0.0], [61.14, 2.53, 1.92, 5.26, 4.65, 0.0], [92.27, 3.01, 0.2, 5.57, 3.44, 0.0], [199.07, 3.52, 0.93, 5.77, -0.26, 0.0], [233.18, 4.02, 0.65, 5.83, -0.01, 0.0], [287.18, 4.51, 0.05, 5.53, 1.48, 0.0]], "hardest_pull_eV_per_Å": 4.85, "at_a_rise_of_Å": 2.38, "as_ZnF₂_comes_clear": {"angle_from_the_normal_deg": 70, "kinetic_energy_of_its_sideways_motion_eV": 1.21, "kinetic_energy_of_its_rotation_and_vibration_eV": 0.74, "kinetic_energy_of_the_slab_eV": 1.55, "largest_move_of_an_atom_of_the_slab_Å": 1.21}}, "least_energy_of_a_particle_that_could_give_the_kick": {"about": "By the kinematics of one elastic head-on collision, from the r²SCAN threshold. They hold only for one direct hit from behind the atom, as by an electron that has crossed a thin foil, and aren't thresholds for a plasma's ions.", "an_ion_eV": {"He": 41.7, "Ne": 12.6, "Ar": 9.62, "Kr": 9.2, "Xe": 10.2}, "an_electron_keV": 222.0}, "tests_of_the_method": {"The frozen removal energy in r²SCAN on a shifted 2×2 mesh": {"eV": 9.91, "difference_eV": 0.04, "difference_%": 0.4}}, "structure": {"about": "In Å, with atoms counted from 0.", "cell": [[10.829, 0.0, 0.0], [0.318, 10.751, 0.0], [0.0, 0.0, 25.3]], "symbols": ["O", "O", "Zn", "Zn", "O", "In", "In", "O", "O", "O", "Zn", "O", "O", "In", "Ga", "Ga", "O", "O", "O", "O", "O", "Zn", "O", "In", "In", "O", "O", "O", "O", "In", "O", "In", "Zn", "O", "Ga", "Zn", "In", "O", "Zn", "O", "O", "H", "H", "O", "H", "H", "O", "H", "H", "In", "O", "O", "O", "O", "Ga", "O", "O", "Zn", "O", "O", "Ga", "O", "O", "Ga", "Ga", "In", "Zn", "Zn", "In", "In", "Ga", "O", "Ga", "O", "Zn", "Zn", "O", "Ga", "Ga", "Ga", "F", "O", "F", "O", "O", "F", "F", "F", "F", "F", "F", "F", "F", "F", "O", "F", "F", "F", "F", "F", "F", "F"], "positions": [[8.868, 9.608, 3.05], [4.489, 2.702, 5.114], [3.717, 7.121, 3.902], [6.086, 3.032, 4.03], [6.423, 4.947, 3.963], [3.377, 4.463, 5.578], [2.622, 1.39, 5.402], [1.716, 3.176, 5.243], [3.888, 10.652, 4.162], [0.259, 7.92, 5.051], [0.766, 6.134, 4.088], [2.601, 5.678, 4.016], [10.501, 5.272, 5.447], [7.698, 0.346, 4.124], [4.83, 9.322, 5.173], [9.493, 8.29, 4.071], [5.386, 7.717, 4.442], [3.435, 8.628, 6.243], [8.09, 4.944, 6.619], [6.345, 10.305, 5.376], [8.415, 7.617, 5.45], [1.709, 9.127, 5.236], [9.246, 10.39, 5.787], [6.727, 6.307, 5.645], [10.23, 7.105, 6.838], [7.258, 2.042, 5.269], [2.184, 5.177, 7.183], [3.678, 0.929, 7.12], [9.913, 2.411, 6.734], [0.573, 3.853, 6.89], [4.987, 5.459, 6.582], [7.68, 9.351, 6.783], [4.381, 7.154, 7.381], [0.994, 0.127, 5.881], [10.218, 0.599, 6.681], [8.079, 2.971, 6.749], [5.629, 1.426, 6.6], [6.286, 7.765, 7.385], [2.419, 8.978, 7.968], [6.467, 2.804, 7.964], [10.09, 6.826, 2.95], [9.985, 6.903, 2.0], [9.552, 5.044, 5.396], [6.706, 1.677, 2.732], [6.159, 1.301, 2.038], [6.772, 5.285, 3.134], [2.513, 8.651, 3.381], [1.832, 8.44, 2.737], [3.297, 10.146, 3.561], [1.726, 5.959, 9.092], [0.676, 8.154, 8.096], [3.267, 7.365, 8.98], [10.443, 5.457, 8.191], [7.181, 5.729, 9.182], [10.307, 9.153, 9.197], [8.822, 8.255, 8.331], [6.605, 0.145, 8.027], [5.821, 4.598, 8.203], [2.531, 10.351, 9.29], [1.249, 2.38, 8.345], [2.636, 1.209, 8.615], [10.063, 0.092, 8.41], [8.898, 3.442, 9.582], [8.702, 4.95, 8.517], [7.15, 7.599, 9.176], [6.605, 1.418, 9.67], [4.006, 7.935, 10.822], [9.642, 0.412, 12.146], [2.166, 2.756, 11.603], [10.315, 1.912, 9.447], [5.365, 4.551, 11.413], [7.773, 7.911, 10.936], [8.146, 3.764, 11.439], [1.51, 4.511, 10.594], [0.368, 8.345, 12.37], [1.801, 10.491, 11.137], [10.685, 9.565, 10.902], [8.133, 6.573, 12.251], [6.892, 9.16, 12.05], [11.229, 5.282, 11.895], [5.255, -2.279, 9.709], [6.453, 3.043, 10.914], [11.233, 6.865, 10.565], [9.403, 5.182, 11.754], [6.96, 5.109, 12.216], [8.224, 10.222, 12.78], [5.079, 8.909, 12.25], [11.781, 3.827, 13.017], [11.966, 6.571, 12.987], [3.622, 2.109, 9.905], [7.086, 7.757, 13.379], [4.497, 6.216, 11.651], [2.387, 8.655, 11.669], [8.891, 2.38, 12.439], [11.297, 1.498, 11.192], [4.549, 4.677, 9.668], [0.393, 10.138, 13.284], [2.801, 0.887, 12.202], [8.852, 11.63, 10.374], [6.051, -0.078, 11.017], [9.564, 7.467, 13.074], [3.985, 3.641, 12.281]], "held_atoms": [0, 1, 2, 3, 4, 5, 6, 7, 8, 9, 10, 11, 12, 13, 14, 15, 16, 17, 18, 19, 20, 21, 22, 23, 24, 25, 26, 27, 28, 29, 30, 31, 32, 33, 34, 35, 36, 37, 38, 39, 40, 41, 42, 43, 44, 45, 46, 47, 48], "kicked_atoms": [74], "direction_of_the_kick": [0, 0, 1], "moves_of_over_0.2_Å_by_the_end_of_the_trial_at_9.194_eV": {"O 59": [0.11, 0.18, 0.11], "In 65": [-0.23, -0.09, 0.03], "Zn 67": [-0.1, 0.14, -0.23], "In 68": [-0.21, 0.19, 0.39], "O 73": [0.04, 0.14, 0.2], "Zn 74": [-1.17, -2.85, 4.53], "O 76": [-0.02, 0.21, 0.03], "Ga 78": [0.39, 0.07, 0.14], "Ga 79": [-0.03, 0.37, 0.01], "F 82": [0.21, 0.21, 0.15], "F 85": [0.25, 0.22, 0.15], "F 86": [0.7, -0.45, 0.53], "F 87": [-0.03, 0.27, 0.22], "F 88": [-1.11, -0.05, 0.46], "F 89": [0.41, -0.26, -0.09], "F 90": [1.15, 0.13, -0.03], "F 92": [0.62, 0.52, -0.01], "F 96": [0.58, -5.04, 3.54], "F 97": [0.01, 0.26, 0.01], "F 98": [-0.14, 0.13, -0.06], "F 99": [0.12, -0.08, 0.15], "F 100": [-0.33, -0.36, 3.22]}}, "run_times": ["r²SCAN relaxation in VASP (102 atoms): 1,001 s on 32 vCPUs (AMD EPYC).", "single point in VASP (r²SCAN), 11 runs (99 to 102 atoms): 208 to 1,762 s each on 32 vCPUs (AMD EPYC, Intel Xeon).", "single points of a free atom or molecule in VASP, in several spin states (r²SCAN), 8 runs (1 to 3 atoms): 25 to 110 s each on 16 vCPUs (AMD EPYC, Intel Xeon).", "a leg of a r²SCAN trajectory in VASP, 30 runs (102 atoms): 677 to 6,472 s each on 32 vCPUs (AMD EPYC, Intel Xeon).", "single points in VASP (r²SCAN, r²SCAN+rVV10, PBEsol, RPBE), 2 runs (101 to 102 atoms): 208 to 1,430 s each on 32 vCPUs (AMD EPYC).", "single points of a free atom or molecule in VASP, in several spin states (r²SCAN, r²SCAN+rVV10, PBEsol, RPBE) (1 atoms): 69 s on 16 vCPUs (AMD EPYC).", "r²SCAN single point in VASP, with Bader's charges by critic2 (102 atoms): 136 s on 32 vCPUs (AMD EPYC).", "single points in VASP (r²SCAN, HSE06), 2 runs (101 to 102 atoms): 1,481 to 2,682 s each on 32 vCPUs (AMD EPYC, Intel Xeon).", "single points of a free atom or molecule in VASP, in several spin states (r²SCAN, HSE06) (1 atoms): 53 s on 16 vCPUs (AMD EPYC)."]}